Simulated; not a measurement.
{"formula": "BaMn2Bi2", "space_group": "I4/mmm", "property": "magnetic ordering temperature, exchange couplings and magnons", "method": {"name": "r²SCAN linear response, with a classical Monte Carlo", "program": "The DFT code and UppASD 6.0.2"}, "notes": ["The spins are turned slightly, with all the electrons free to relax, and the energy is mapped on E = −Σ J e·e over pairs of unit vectors, so a positive J favours parallel spins.", "The magnons are from linear spin-wave theory without anisotropy.", "The Curie–Weiss temperature is much rougher than an ordering temperature, and can have the wrong sign where couplings compete.", "A coupling's neighbours are the number of such pairs that an atom of its first site has, on average.", "With the same couplings, quantum spins S would have mean-field and Curie–Weiss temperatures (S + 1)/S times as large as these classical ones.", "The values leave out spin–orbit coupling.", "The remaining notes are on the crystal's structure and ground state.", "The ground state's two gaps alone don't show whether spin–orbit coupling has inverted the bands.", "Without spin–orbit coupling, the gap in r²SCAN+rVV10 of a compound of Pb, Bi or Po can be far wider than the real one, as it is in PbTe and Bi₂Te₃.", "With spin–orbit coupling a gap in r²SCAN+rVV10 is usually too narrow, unless the bands are inverted, so it needn't be nearer the real one than the gap without.", "r²SCAN+rVV10 can choose the wrong magnetic order, or give one to a crystal that really has none."], "caution": "Some of these results are doubtful; see the notes after them.", "structure": {"cell": {"a": 4.479, "c": 14.611}, "sites": [["Ba", "2a", 0, 0, 0], ["Mn", "4d", 0, 0.5, 0.25], ["Bi", "4e", 0, 0, 0.3679]], "relaxed_in": "r²SCAN+rVV10", "starting_structure": "a calculated one from the Materials Project"}, "values": {"neel_temperature_K": 298, "mean_field_temperature_K": 665, "curie_weiss_temperature_K": -1490, "model_keeps_the_order": true, "magnon_bandwidth_meV": 74, "fastest_magnon_speed_km_per_s": 26, "slowest_magnon_speed_km_per_s": 20, "mean_spins_with_what_they_induce_μB": {"Mn": 4.66}, "chief_couplings": [{"pair": "Mn–Mn", "distance_Å": 3.17, "neighbours": 4, "spins": "opposed", "J_meV": -62.3}, {"pair": "Mn–Mn", "distance_Å": 4.48, "neighbours": 4, "spins": "parallel", "J_meV": -21.7}, {"pair": "Mn–Mn", "distance_Å": 7.31, "neighbours": 2, "spins": "opposed", "J_meV": -10.6}, {"pair": "Mn–Mn", "distance_Å": 7.96, "neighbours": 8, "spins": "parallel", "J_meV": -2.7}]}, "measured": ["The measured magnetic order is antiferromagnetic, in a G-type pattern, at 4 K, by neutron diffraction, on a single crystal (Calder et al., arXiv:1310.7317, 2013).", "The measured Néel temperature is 387.2 K, by neutron diffraction, on a single crystal (Calder et al., arXiv:1310.7317, 2013).", "The measured top of the magnon band is 55 meV, at 4 K, by inelastic neutron scattering, on coaligned single crystals (Calder et al., arXiv:1310.7317, 2013).", "A real order can be non-collinear, or repeat over a longer distance than any of the few arrangements that are calculated.", "A measured magnon band includes the anisotropy, and may be that of a non-collinear order."], "ground_state": {"method": "r²SCAN+rVV10", "program": "dft", "energy_above_hull_meV_per_atom": null, "magnetic_order": "antiferromagnetic"}, "notes_on_the_results": {"notes": ["In this calculation it is an insulator, with a gap of 0.45 eV. That is judged on a k-mesh, between whose points so narrow a gap may close.", "All of one atom's couplings add up to: Mn +172 meV. In such a sum each counts as positive where it favours this order. The model fades them out between 7 and 14 Å, and each sum is of the faded ones, though the chief couplings are given whole. In the model, parallel spins lie 278 meV per spin above this order, with the structure held.", "In the model this order is stable against every small turn, so no spiral, canting or other order lies lower.", "Couplings that oppose this order cancel 40% of those that favour it. The Monte Carlo's figure is sensitive to errors in that share.", "The response is on a k-mesh of 243 points, with a smearing of 0.05 eV.", "For Cr, Mn, Fe and Ni, r²SCAN's couplings are usually too strong (judging by Alaei et al., arXiv:2504.15764). Classical spins order too low, which partly hides that in the temperature."]}, "run_times": {"this_property": ["r²SCAN single point (5 atoms, 100 k-points, spin-polarised, light settings): 12 s on 4 vCPUs (AMD EPYC).", "r²SCAN single point with exchange couplings (5 atoms, 243 k-points, spin-polarised): 5.4 min on 4 vCPUs (Intel Xeon).", "UppASD, classical Heisenberg Monte Carlo temperature scan with the model's ground state and spin waves (2 spins and 150 couplings per cell, supercells of some thousands of spins): 2.0 min on 2 vCPUs (AMD EPYC).", "Together these used 26 vCPU-minutes."]}}